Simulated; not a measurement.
{"step": "Mo(cyclo[C(CHCH3)CHCHCHCHCH])* → Mo* + cyclo[C(CHCH3)CHCHCHCHCH]*", "face": "Mo(111)", "about": "Part of a network of reactions for the thermal atomic layer deposition of Mo on itself. The slab was cut from the crystal at rev-vdW-DF2's lattice (a = 3.149 Å), and is 9.7 Å thick, with its lowest 50% of atoms held. In rev-vdW-DF2 its surface energy is 8% above that of the lowest face that was tried, (110). In rev-vdW-DF2's tests of this slab with Cl, CO and an adatom, a finer k-mesh than the energies' moved an energy of adsorption by up to 0.03 eV (1.5%), a wider cell (where the site was the same) by 0.010 eV (0.6%), and more held layers by 0.06 eV (3.7%), where the percentages are of those energies' mean size.", "method": "Plane-wave PAW DFT in our DFT code. rev-vdW-DF2 made the structures and vibrations, from starts that learned potentials proposed, and r²SCAN+rVV10, optB88-vdW and RPBE are single points on those structures. optB88-vdW is close kin to rev-vdW-DF2, so their agreement shows little, and RPBE has no dispersion, so it binds large fragments too weakly. A star marks what is adsorbed. Each fragment is alone in its cell on a clean face, where a film that grows is crowded and rough. Energies are electronic, with no zero-point energy unless they say so. The slab is Mo84, with its lowest 42 atoms held, in a cell of 1.20 nm² by 27.5 Å, with a dipole correction. Its k-mesh is 2×2 shifted for structures and 3×3 shifted for energies, which are extrapolated from a Gaussian smearing of 0.2 eV. Each energy had a search for lower electronic states. rev-vdW-DF2's also tested for a magnet, and the other methods have spin only where it found one. Wavenumbers are with the slab held still, so by the reduced mass the stretch of a bond to one of its atoms is too low, by up to about half where that atom is much the lighter. Reactants and products are each at their lowest found, and apart, from runs that aren't among those timed here. Atoms count as bonded within 1.22 times the sum of their covalent radii plus 0.1 Å, and hollows of different stacking aren't told apart.", "search": "The learned potential PET-MAD began 32 scans, and refined the lowest, which it also tried at 24 other places. Another learned potential climbed from 32 copies of the lowest tops. DFT tried 1 of the lowest paths, and a lower one may exist. Moves between sites and conformers are taken to be faster than the step. One calculator jumped between all these structures, which is the likely cause of any warning on its trajectory's energy.", "known_errors": ["Against 15 barriers of small molecules on Ru, Rh, Ir and NiAl, derived from measurements (three are those of functionals that match molecular beams, one of them RPBE), the mean absolute error was 0.41 eV (46% of the mean size) in rev-vdW-DF2, 0.50 (55%) in r²SCAN+rVV10, 0.35 (39%) in optB88-vdW and 0.16 (18%) in RPBE. On average rev-vdW-DF2 put the 7 from the gas 0.56 eV (77%) too low, the 5 splittings on the surface 0.29 eV (31%) too low and the 3 recombinations 0.28 eV (22%) too high. In rev-vdW-DF2, 29 differences between them of over 0.2 eV (0.87 on average) were 58% off, and 86% had the right sign. So rev-vdW-DF2 missed our pass mark (0.2 eV and 25%, with differences under 50% off and 85% right in sign). RPBE met it. Trends between faces are barely tested. No measured case had a halogen, a precursor or a large ligand, or was on Mo or a silicide.", "In all 26 whole reactions that were checked against tabulated enthalpies (of metal halides, carbonyls and RuO₄), all four methods put the way from the gaseous precursor to the film too far uphill, by a mean 1.6 to 1.9 eV a molecule (47% to 57% of the mean size). Their spread doesn't show this error, and how it's shared among the steps is unknown.", "A random 162 steps were searched again on PET-MAD alone, about three times as hard and from another seed. In rev-vdW-DF2 its top was over 0.1 eV lower (about 14% of a typical barrier) in 24, and that much higher in 11. Only 10 of the lower ones were converged saddles that lead to the products, and those were at most 0.5 eV lower.", "As a test of the program alone, VASP made r²SCAN+rVV10 single points on the same structures for 1099 steps of smaller fragments without spin. Its barriers differed from our DFT code's by a mean 0.004 eV (0.6% of their mean size), and by at most 0.03."], "outcome": "On the lowest proposed path DFT found no saddle, and its products relaxed straight back to the reactants. The path may rise further, so the barrier is a lower bound for it. The top is no stationary point: DFT relaxed it with its reacting coordinates held where PET-MAD's path was highest, and with springs on any other bond within the adsorbate that was about to part.", "top_above_the_reactants_eV": {"rev-vdW-DF2": 1.14, "r²SCAN+rVV10": 1.13, "optB88-vdW": 1.24, "RPBE": 1.66, "range": "0.53 eV, 41% of their mean size (0.11 eV without RPBE)"}, "reaction_energy_eV": {"rev-vdW-DF2": 0.23, "r²SCAN+rVV10": 0.22, "optB88-vdW": 0.25, "RPBE": 0.63, "range": "0.41 eV, 123% of their mean size (0.03 eV without RPBE)", "signs": "agree"}, "rates": {"about": "By transition-state theory, at kT/h over the highest in free energy of the top and the two sides, with no tunnelling, diffusion or count of equivalent paths. Where two fragments meet, a constant is per site, and is to be multiplied by both coverages. The adsorbate's atoms vibrate harmonically on a rigid slab, with imaginary modes and those under 50 cm⁻¹ raised to that, which understates the entropy of what is loosely bound.", "°C": [200, 300, 400], "forward": {"rev-vdW-DF2_zero_point_change_to_the_top_eV": -0.13, "rev-vdW-DF2_prefactor_over_the_top_at_300_°C_per_s": "2.1e+12", "log10_rate_constant_per_s": {"rev-vdW-DF2": [1.5, 3.4, 4.8], "r²SCAN+rVV10": [1.6, 3.5, 4.9], "optB88-vdW": [0.4, 2.5, 4.0], "RPBE": [-4.1, -1.2, 0.9], "range": [5.7, 4.7, 4.0], "range_without_RPBE": [1.2, 1.0, 0.9]}}, "backward": {"rev-vdW-DF2_zero_point_change_to_the_top_eV": -0.1, "rev-vdW-DF2_prefactor_over_the_top_at_300_°C_per_s": "6.7e+12", "log10_rate_constant_per_s": {"rev-vdW-DF2": [4.1, 5.7, 6.8], "r²SCAN+rVV10": [4.2, 5.7, 6.8], "optB88-vdW": [3.3, 5.0, 6.2], "RPBE": [2.9, 4.6, 5.9], "range": [1.3, 1.1, 0.9], "range_without_RPBE": [0.9, 0.7, 0.6]}}}, "in_rev-vdW-DF2": {"apart": {"Mo(cyclo[C(CHCH3)CHCHCHCHCH])*": "Mo to 7 Mo; C to 1 Mo", "Mo*": "Mo to 7 Mo", "cyclo[C(CHCH3)CHCHCHCHCH]*": "C to 2 Mo; H to 1 Mo; C to 1 Mo (×6)"}, "along_the_path": {"before": {"eV_against_the_top_on_the_structures_mesh": -0.07, "parting_Mo1–C9_Å": 2.94, "bonded": "Mo to 7 Mo; C to 2 Mo (×2); H to 1 Mo (×2); C to 1 Mo (×5)"}, "top": {"eV_against_the_top_on_the_structures_mesh": 0.0, "parting_Mo1–C9_Å": 2.63, "bonded": "Mo to 7 Mo; C to 2 Mo (×2); H to 1 Mo; C to 1 Mo (×5)"}}, "at_the_top": {"bonds_to_the_slab_Å": {"Mo1–Mo(s)": [2.4, 2.62, 2.64, 2.75, 3.0, 3.05, 3.05], "C6–Mo(s)": [2.31, 2.57], "H7–Mo(s)": [2.11], "C8–Mo(s)": [2.28], "C9–Mo(s)": [2.31], "C11–Mo(s)": [2.42], "C13–Mo(s)": [2.44], "C15–Mo(s)": [2.53, 2.56], "C17–Mo(s)": [2.44]}, "own_bonds_Å": {"C2–C6": 1.53, "C6–C8": 1.48, "Mo1–C9": 2.63, "C8–C9": 1.45, "C9–C11": 1.43, "C11–C13": 1.4, "C13–C15": 1.45, "C8–C17": 1.45, "C15–C17": 1.44}, "bader_charge_e": -1.15, "bader_charges_e": {"Mo1": -0.04, "C2": 0.02, "C6": -0.3, "C8": -0.1, "C9": -0.22, "C11": -0.1, "C13": -0.11, "C15": -0.2, "C17": -0.18}, "work_function_eV": {"clean": 4.27, "with_it": 3.67}, "d_band_centre_of_the_bonded_atoms_when_clean_eV": -0.17, "largest_move_of_a_slab_atom_Å": 0.31, "wavenumbers_cm-1": "75i 67 120 122 141 162 175 207 211 232 254 266 310 359 424 455 475 534 589 657 729 738 768 788 875 889 924 975 983 995 1048 1066 1091 1128 1183 1221 1269 1333 1336 1352 1376 1414 1422 1431 1458 2518 2740 2887 2937 2954 2962 2972 3055 3086", "structure_Å": "Mo1 0.00 0.00 0.85; C2 0.90 -3.68 2.80; H3 0.02 -3.01 2.77; H4 1.35 -3.63 3.80; H5 0.50 -4.70 2.65; C6 1.90 -3.32 1.71; H7 2.74 -4.09 1.70; C8 2.61 -2.04 1.89; C9 1.92 -0.88 2.42; H10 0.94 -1.02 2.90; C11 2.60 0.37 2.56; H12 2.06 1.24 2.94; C13 3.92 0.51 2.13; H14 4.41 1.49 2.15; C15 4.71 -0.65 1.78; H16 5.79 -0.66 2.03; C17 4.03 -1.91 1.64; H18 4.61 -2.86 1.68; Mo(s) 0.09 -0.05 -1.54; Mo(s) 1.74 1.97 -0.69; Mo(s) -2.53 0.46 -0.69; Mo(s) 0.95 -2.54 -0.54; Mo(s) -0.83 2.36 0.07; Mo(s) 2.66 -0.43 0.27; Mo(s) -1.65 -1.91 0.09; Mo(s) 1.73 -4.93 0.05; Mo(s) 5.14 -1.01 -0.69"}}, "run_times": ["a search for a fragment's poses with the learned potential PET-MAD (102 atoms): 696 s on 16 vCPUs (Intel Xeon).", "a search for a step's saddles with the learned potential PET-MAD (102 atoms): 2,182 s on 16 vCPUs (AMD EPYC).", "rev-vdW-DF2 search for a saddle and its ends in our DFT code, with the learned potential PET-MAD choosing the steps (102 atoms): 1,693 s on 16 vCPUs (Intel Xeon).", "rev-vdW-DF2 relaxation of a slab in our DFT code (84 atoms): 71 s on 16 vCPUs (Intel Xeon).", "rev-vdW-DF2 single point on a slab in our DFT code, with a search for lower electronic states, 3 runs (84 to 102 atoms): 73 to 620 s each on 16 vCPUs (AMD EPYC, Intel Xeon).", "r²SCAN+rVV10 single point on a slab in our DFT code, with a search for lower electronic states, 2 runs (84 to 102 atoms): 220 to 703 s each on 16 vCPUs (AMD EPYC, Intel Xeon).", "optB88-vdW single point on a slab in our DFT code, with a search for lower electronic states, 2 runs (84 to 102 atoms): 70 to 124 s each on 16 vCPUs (AMD EPYC, Intel Xeon).", "RPBE single point on a slab in our DFT code, with a search for lower electronic states, 2 runs (84 to 102 atoms): 80 to 110 s each on 16 vCPUs (AMD EPYC).", "searches for saddles and their ends with a learned potential, and not DFT (102 atoms): 32 s on one shared H100.", "rev-vdW-DF2 force constants of an adsorbate by finite differences in our DFT code, 3 runs (102 atoms): 1,235 to 1,345 s each on 16 vCPUs (AMD EPYC, Intel Xeon)."]}